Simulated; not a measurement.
{"fragment": "OBO", "formula": "BO2", "face": "Mo(110)", "about": "Part of a survey of atoms and small clusters of C, B, Si and P, some with N or O, which a precursor or co-reactant might leave in the thermal atomic layer deposition of Mo on itself. The slab was cut from the crystal at rev-vdW-DF2's lattice (a = 3.149 Å), and is 6.7 Å thick, with its lowest 50% of atoms held. In rev-vdW-DF2's tests of this slab with Cl, CO and an adatom, a finer k-mesh than the energies' moved an energy of adsorption by up to 0.03 eV (1.5%), a wider cell (where the site was the same) by 0.02 eV (0.8%), and more held layers by 0.02 eV (0.9%), where the percentages are of those energies' mean size. ", "method": "Plane-wave PAW DFT. rev-vdW-DF2 made the structures and vibrations, from starts that learned potentials proposed, and r²SCAN+rVV10, optB88-vdW and RPBE are single points on those structures. optB88-vdW is close kin to rev-vdW-DF2, so their agreement shows little, and RPBE has no dispersion, so it binds large fragments too weakly. A star marks what is adsorbed. Each fragment is alone in its cell on a clean face, where a film that grows is crowded and rough. Energies are electronic, with no zero-point energy unless they say so. The slab is Mo64, with its lowest 32 atoms held, in a cell of 1.12 nm² by 22.5 Å, with a dipole correction. Its k-mesh is 2×2 shifted for structures and 3×3 for energies, which are extrapolated from a Gaussian smearing of 0.2 eV. Each energy had a search for lower electronic states. rev-vdW-DF2's also tested for a magnet, and the other methods have spin only where it found one. Free molecules and solids were relaxed in rev-vdW-DF2 too, in cells and meshes of their own, and each method has one cutoff for them and the slab. Atoms count as bonded within 1.22 times the sum of their covalent radii plus 0.1 Å, and hollows of different stacking aren't told apart. Wavenumbers are with the slab held still, so by the reduced mass the stretch of a bond to one of its atoms is too low, by up to about half where that atom is much the lighter.", "search": "The learned potential PET-MAD relaxed 112 starts, which were made by docking it at random sites. It then tried 64 changes to the lowest. Another learned potential relaxed 144 more starts. DFT relaxed 3 of the proposed structures.", "known_errors": ["Against 9 binding energies of H, O and small molecules on Ru, Rh and Ir, derived from measurements, the mean absolute error was 0.33 eV (29% of the mean size) in rev-vdW-DF2, 0.49 (43%) in r²SCAN+rVV10, 0.33 (29%) in optB88-vdW and 0.29 (25%) in RPBE. In rev-vdW-DF2, all of them were too strong. RPBE's error is mostly that of NH₃ and two alkanes, which it binds too weakly or not at all. In rev-vdW-DF2, 7 differences between them of over 0.2 eV (0.61 on average) were 25% off, and 100% had the right sign. So rev-vdW-DF2 missed our pass mark (0.2 eV and 25%, with differences under 50% off and 85% right in sign). Trends between faces are barely tested. No measured case had a halogen, a precursor or a large ligand, or was on Mo or a compound.", "No measured case had B, Si, P, a bare cluster or a C–C scission, and the error in an energy of formation grows with each atom.", "A random 75 early fragments were searched again, about three times as hard and from another seed. In rev-vdW-DF2 that found a state over 0.1 eV lower (3% of a mean formation energy) in 6 of them, by at most 0.8 eV. The larger ones among them had had about 50 to 65 starts on PET-MAD, where later ones have 112."], "formation_energy_eV": {"reaction": "2 H2O(g) + BH3(g) → OBO* + 3.5 H2(g)", "rev-vdW-DF2": -3.83, "r²SCAN+rVV10": -3.95, "optB88-vdW": -3.89, "RPBE": -2.86, "range": "1.09 eV, 30% of their mean size (0.12 eV without RPBE)", "signs": "agree"}, "in_rev-vdW-DF2": {"bonded": "O to 2 Mo (×2); B to 3 Mo", "bonds_to_the_slab_Å": {"O1–Mo(s)": [2.25, 2.28], "B2–Mo(s)": [2.22, 2.43, 2.46], "O3–Mo(s)": [2.19, 2.27]}, "own_bonds_Å": {"O1–B2": 1.34, "B2–O3": 1.36}, "bader_charge_e": -1.24, "bader_charges_e": {"O1": -1.4, "B2": 1.54, "O3": -1.38}, "work_function_eV": {"clean": 4.84, "with_it": 4.97}, "d_band_centre_of_the_bonded_atoms_when_clean_eV": -0.21, "largest_move_of_a_slab_atom_Å": 0.15, "wavenumbers_cm-1": "159 205 210 282 310 334 561 870 1428", "poses_and_their_eV_above_it_on_the_structures_mesh": [["O to 2 Mo (×2); B to 3 Mo", 0.0], ["O to 2 Mo; B to 4 Mo; O to 1 Mo", 0.09], ["O to 1 Mo; B to 4 Mo; O to 2 Mo", 0.09]], "structure_Å": "O1 0.00 0.00 1.82; B2 0.01 1.32 1.56; O3 -0.67 2.48 1.78; Mo(s) -1.32 -0.02 -0.03; Mo(s) 1.49 0.01 0.13; Mo(s) 0.68 2.72 -0.03; Mo(s) -2.10 2.68 0.14"}, "run_times": ["a search for a fragment's poses with the learned potential PET-MAD (67 atoms): 208 s on 16 vCPUs (AMD EPYC).", "relaxations with a learned potential, and not DFT (67 atoms): 18 s on one shared H100.", "rev-vdW-DF2 relaxation of a slab, 4 runs (64 to 67 atoms): 29 to 200 s each on 16 vCPUs (AMD EPYC, Intel Xeon).", "rev-vdW-DF2 single point on a slab, with a search for lower electronic states, 4 runs (64 to 67 atoms): 19 to 666 s each on 16 vCPUs (AMD EPYC, Intel Xeon).", "r²SCAN+rVV10 single point on a slab, with a search for lower electronic states, 2 runs (64 to 67 atoms): 123 to 177 s each on 16 vCPUs (AMD EPYC).", "optB88-vdW single point on a slab, with a search for lower electronic states, 2 runs (64 to 67 atoms): 37 to 116 s each on 16 vCPUs (AMD EPYC).", "RPBE single point on a slab, with a search for lower electronic states, 2 runs (64 to 67 atoms): 32 to 61 s each on 16 vCPUs (AMD EPYC, Intel Xeon).", "rev-vdW-DF2 force constants of an adsorbate by finite differences in the DFT code (67 atoms): 359 s on 16 vCPUs (AMD EPYC)."]}